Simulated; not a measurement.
{"formula": "NdRh2B2C", "space_group": "I4/mmm", "property": "vacancy", "of": {"defect": "Rh vacancy", "charge": 0}, "method": {"name": "r²SCAN supercell, relaxed in a fixed cell", "program": "our DFT code", "known_error": "In 25 pure metals the vacancy's energy was 0.3 eV from the measured one on average and up to 1.1 eV off; no alloy or metallic compound was checked, and of magnetic compounds only two oxides, whose O vacancies were 0.3 and 0.9 eV too high."}, "notes": ["It is in a supercell of 54 atoms that repeats every 9.6 Å.", "The 4f electrons of Nd are held in the core, so their moments are left out, and their number can't change beside a vacancy.", "In the compound the chemical potential of Rh is at most its element's, and wherever it is lower, the vacancy costs less by as much.", "The remaining notes are on the crystal's structure and ground state.", "Nd is calculated as trivalent, with its 4f electrons held in the core, so their moment and levels are left out. Its PAW file is pslibrary's, regenerated with an added f projector that was set by agreement with VASP."], "structure": {"cell": {"a": 3.842, "c": 10.289}, "sites": [["Nd", "2a", 0, 0, 0], ["Rh", "4d", 0, 0.5, 0.25], ["B", "4e", 0, 0, 0.3543], ["C", "2b", 0, 0, 0.5]], "relaxed_in": "r²SCAN", "starting_structure": "a calculated one from the Materials Project"}, "values": {"formation_energy_with_its_atom_put_in_its_element_eV": 1.8, "the_same_with_no_atom_moved_eV": 2.4, "element_as": "fcc Rh (space group Fm-3m)", "change_of_net_moment_without_4f_moments_muB": 0.0}, "ground_state": {"method": "r²SCAN", "program": "our DFT code", "energy_above_hull_meV_per_atom": 0, "magnetic_order_without_4f_moments": "none"}, "notes_on_the_results": {"notes": ["Relaxing moves the nearest atoms: 4 B by 0.17 Å outwards.", "A learned potential (PET-OMat) gave DFT its first guess, and found no other low minimum by pushing the atoms around this vacancy."]}, "run_times": {"this_property": ["The learned potential PET-OMat, relaxations of a supercell with a vacancy (53 atoms, 1 defect position): 29 s on 16 vCPUs (AMD EPYC).", "Our DFT code, r²SCAN relaxation in a fixed cell, 2 runs (3×3×3 k-mesh): 26 s (53 atoms, 4 steps) and 30 s (54 atoms, 5 steps) on 16 vCPUs (Intel Xeon).", "Our DFT code, r²SCAN single point, 3 runs (53 atoms): from 36 s (3×3×3 k-mesh, spin-polarised) to 75 s (6×6×6 k-mesh) on 16 vCPUs (Intel Xeon), summing to 2.5 min.", "Our DFT code, r²SCAN single point, 3 runs: from 6 s (6 atoms, 243 k-points) to 30 s (53 atoms, 3×3×3 k-mesh) on 4 vCPUs, summing to 52 s.", "Together these used 66 vCPU-minutes.", "Its runs, timed or not, include those on the perfect crystal, but not any shared ones behind its element's energy."]}}